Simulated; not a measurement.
{"formula": "UAl3", "space_group": "Pm-3m", "property": "relaxed structure and ground state", "method": {"name": "rev-vdW-DF2", "program": "VASP 6.6.1", "in_general": "The crystal is relaxed with density functional theory in VASP, a plane-wave PAW code, using rev-vdW-DF2, a nonlocal van der Waals functional, with spin. DFT starts from a learned potential's guess (PET-MAD or PET-OMat) where that lies near the starting structure, and from the starting structure too where the guess goes far. A few collinear magnetic orders are tried wherever a moment survives, and the relaxation keeps the starting symmetry unless such an order lowers it. All this is at 0 K, for perfectly ordered crystals, without zero-point energy, spin–orbit coupling or a Hubbard U. VASP gives the energies, forces and stresses, and our own optimiser moves the atoms and the cell, with the stress corrected for the finite cutoff.", "caveats": ["The moments on uranium are the spins alone, without the orbital moment, which opposes the spin and is usually as large or larger. The real moments on uranium, and their order, may be quite different, and in many such metals they vanish.", "Spin–orbit coupling, which is left out, splits the 5f bands of uranium, and DFT can miss strong correlation in them, so the real states at the Fermi level may be quite different.", "A partly filled f shell can have several states, which VASP didn't search, so this one may not be the lowest. We haven't tested this functional against measurements on such crystals."]}, "notes": ["The moments on uranium are the spins alone, without the orbital moment, which opposes the spin and is usually as large or larger. The real moments on uranium, and their order, may be quite different, and in many such metals they vanish.", "Uranium has no stable isotope, so this crystal is radioactive.", "A partly filled f shell can have several states, which VASP didn't search, so this one may not be the lowest. We haven't tested this functional against measurements on such crystals."], "caution": "Some of these results are doubtful; see the notes after them.", "values": {"volume_Å3_per_atom": 19.36, "density_g_per_cm3": 6.84, "formation_energy_eV_per_atom": -0.134, "band_gap_eV": 0.0, "magnetic_order": "antiferromagnetic", "net_spin_moment_μB_per_formula_unit": 0.0, "largest_atomic_spin_moment_μB": 2.04}, "structure": {"cell": {"a": 4.262}, "sites": [["U", "1a", 0, 0, 0], ["Al", "3c", 0, 0.5, 0.5]], "relaxed_in": "rev-vdW-DF2", "starting_structure": "a calculated one from the Materials Project", "before_relaxation": {"space_group": "Pm-3m", "cell": {"a": 4.28}, "sites": [["U", "1a", 0, 0, 0], ["Al", "3c", 0, 0.5, 0.5]]}}, "notes_on_the_results": {"notes": ["Relaxed UAl₃: space group Pm-3m, 4 atoms in the primitive cell, 19.36 Å³ per atom, 6.84 g/cm³", "Neighbours: U has 12 Al at 3.01 Å [cuboctahedron]. Al has 4 U at 3.01 Å and 8 Al at 3.01 Å [cuboctahedron].", "Formation energy: −0.134 eV per atom, from α-U (space group Cmcm) and fcc Al (space group Fm-3m).", "Magnetism: antiferromagnetic, with no net moment. Spins are opposed in all of the U–U pairs at 4.26 Å and in none at 6.03 Å. The spins form alternating (111) layers, 2.5 Å apart. The moments within atomic spheres, whose radii are about 0.4 of each atom's shortest bond and so grow with it, are U ±2.04 μB.", "This is the lowest state found from five collinear starts. On the structure relaxed from parallel spins, rougher runs with fewer k-points give the states these energies in meV per U, by the share of U–U pairs that are opposed: this order (all at 4.25 Å), −73; 2/3 at 4.25 Å, −8.0; parallel, 0; 1/3 at 4.25 Å, +3.3. With each relaxed and with the full k-points, this state lies 71 meV per U below parallel spins. The list leaves out the state without moments, which lies at +145.", "The fillings of the 5f orbitals in these states weren't compared, so some of the difference between them may not be a coupling of the spins. A test from parallel spins can end in the filling that they have here, and so can't rule that out.", "Band gap (rev-vdW-DF2): none, so it is a metal. The density of states at the Fermi level, averaged over about 0.1 eV, is 1.59 per eV per atom. Spin–orbit coupling, which is left out, splits the 5f bands of uranium, and DFT can miss strong correlation in them, so the real states at the Fermi level may be quite different."]}, "run_times": {"this_calculation": ["VASP, rev-vdW-DF2 single point, 8 runs: from 10 s (4 atoms, 500 k-points, light settings) to 56 s (8 atoms, 216 k-points, spin-polarised, light settings) on 16 vCPUs, summing to 4.5 min.", "The learned potential PET-OMat, finite-difference Hessian to precondition DFT's relaxation, 3 runs: from 6 s (8 atoms) to 13 s (4 atoms) on 4 vCPUs, summing to 28 s.", "VASP, rev-vdW-DF2 relaxation, 3 runs (spin-polarised, 3 steps): from 42 s (4 atoms, 256 k-points) to 2.1 min (8 atoms, 7×7×7 k-mesh) on 16 vCPUs, summing to 4.4 min.", "VASP, rev-vdW-DF2 single point with band energies (8 atoms, 7×7×7 k-mesh, bands at 47 k-points, spin-polarised): 83 s on 16 vCPUs (AMD EPYC).", "Together these used 2.8 vCPU-hours."]}}